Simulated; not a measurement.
{"formula": "C28H24HgN2O2S2", "space_group": "P-1", "property": "orbital make-up of the electronic states", "method": {"name": "r²SCAN+rVV10, with Löwdin's projections of the states", "program": "our DFT code", "known_error": "In our tests on 61 crystals, our DFT code and VASP agreed within 0.05 eV on a centre and 1 point on a share nine times in ten, but another choice of orbitals often changes a share by 10 to 60% of itself, and typically moves a centre by 0.1 eV, or by 0.3 for an early metal's d and 0.7 for a metal's p."}, "notes": ["Our DFT code projects the states on free atoms' orbitals, made orthogonal by Löwdin's method, and our own script averages over energy, so counts and shares are approximate.", "A shell's centre is the mean energy of the middle 80% of its filled states, over all its element's atoms, and its marks are the means around their 10% and 90% points. Its count includes its share of the bonds, so a formally empty shell has one too.", "What a shell has below the lowest energy that is counted, as in the 2s bands of N, O and F, is left out, so its count can be short.", "Energies are from the valence-band top, and states are counted down to −12 eV, or −17 for Hg 5d. A shell may have gaps between its marks, so its centre is a mean and needn't be a level. Weight in a distant band can pull a mark far out, and the centre too.", "The shares of the highest filled and the lowest empty state are means over any states that are degenerate with them. Those within 0.3 eV can differ, since a flatter band nearby can outweigh that state.", "The rest of the states lies in shells that aren't named, such as most elements' outer s, or in no orbital, as between the atoms. Most metals' empty p shells aren't projected on, so their neighbours' counts and shares take in part of that weight.", "These states are calculated without spin–orbit coupling, which would split Hg 5d.", "The remaining notes are on the crystal's structure and ground state.", "In a crystal of molecules, the gap in r²SCAN+rVV10 was typically 35 to 45% narrower than by G₀W₀ in our tests."], "values": {"filled_shells": {"N 2p": {"electrons_per_atom": 3.6, "centre_eV": -5.55, "lower_mark_eV": -9.9, "upper_mark_eV": -1.2}, "H 1s": {"electrons_per_atom": 0.7, "centre_eV": -5.95, "lower_mark_eV": -10.0, "upper_mark_eV": -3.2}, "Hg 5d": {"electrons_per_atom": 9.9, "centre_eV": -6.08, "lower_mark_eV": -7.0, "upper_mark_eV": -5.0}, "C 2p": {"electrons_per_atom": 2.8, "centre_eV": -4.88, "lower_mark_eV": -9.4, "upper_mark_eV": -1.2}, "O 2p": {"electrons_per_atom": 4.7, "centre_eV": -3.47, "lower_mark_eV": -7.4, "upper_mark_eV": -0.9}, "S 3p": {"electrons_per_atom": 4.4, "centre_eV": -2.03, "lower_mark_eV": -6.0, "upper_mark_eV": -0.1}}, "shares_within_0.3_eV_of_the_valence_band_top_percent": {"S 3p": 73, "C 2p": 21, "Hg 5d": 2, "O 2p": 1, "the rest": 3}, "shares_within_0.3_eV_of_the_conduction_band_bottom_percent": {"C 2p": 42, "S 3p": 20, "Hg 5d": 2, "N 2p": 1, "O 2p": 1, "H 1s": 1, "the rest": 33}, "shares_of_the_highest_filled_state_percent": {"S 3p": 82, "C 2p": 11, "Hg 5d": 3, "the rest": 2}, "shares_of_the_lowest_empty_state_percent": {"C 2p": 38, "S 3p": 21, "Hg 5d": 2, "O 2p": 1, "H 1s": 1, "N 2p": 1, "the rest": 37}}, "structure": {"cell": {"a": 4.631, "b": 11.307, "c": 12.069, "alpha": 102.53, "beta": 99.54, "gamma": 93.65}, "sites": [["N", "2i", 0.1841, 0.1964, 0.8556], ["H", "2i", 0.021, 0.7893, 0.1271], ["H", "2i", 0.0863, 0.0327, 0.7308], ["H", "2i", 0.1651, 0.4924, 0.3387], ["H", "2i", 0.1492, 0.5822, 0.1682], ["H", "2i", 0.2028, 0.6714, 0.6071], ["H", "2i", 0.2263, 0.4316, 0.5435], ["H", "2i", 0.2578, 0.9631, 0.4337], ["H", "2i", 0.2689, 0.2777, 0.3236], ["H", "2i", 0.2562, 0.4594, -0.0136], ["H", "2i", 0.4055, 0.338, 0.7048], ["H", "2i", 0.4373, 0.1105, 0.7436], ["H", "2i", 0.4451, 0.8677, 0.5951], ["Hg", "1a", 0, 0, 0], ["C", "2i", 0.085, 0.1813, 0.6463], ["C", "2i", 0.1167, 0.3457, 0.5486], ["C", "2i", 0.1231, 0.712, 0.5358], ["C", "2i", 0.1549, 0.8758, 0.4383], ["C", "2i", 0.205, 0.1228, 0.7428], ["C", "2i", 0.2187, 0.2929, 0.6393], ["C", "2i", 0.2129, 0.4391, 0.259], ["C", "2i", 0.2048, 0.4897, 0.1635], ["C", "2i", 0.2589, 0.8228, 0.529], ["C", "2i", 0.2751, 0.3194, 0.2512], ["C", "2i", 0.2649, 0.4207, 0.0614], ["C", "2i", 0.3375, 0.2497, 0.1492], ["C", "2i", 0.337, 0.302, 0.054], ["C", "2i", 0.4119, 0.2318, 0.9438], ["O", "2i", 0.3318, 0.7892, 0.0626], ["S", "2i", 0.4059, 0.0961, 0.1438]], "relaxed_in": "r²SCAN+rVV10", "starting_structure": "a measured one from the Crystallography Open Database"}, "ground_state": {"method": "r²SCAN+rVV10", "program": "our DFT code", "energy_above_hull_meV_per_atom": 176, "magnetic_order": "none"}, "notes_on_the_results": {"notes": ["The remaining notes are on the crystal's structure and ground state.", "Its volume ends 7% smaller than in the measured structure from which it began. The calculation leaves out thermal and zero-point expansion."]}, "run_times": {"this_property": ["Our DFT code, r²SCAN+rVV10 single point with density of states (59 atoms, 54 k-points, 300-point k-mesh for the density of states): 3.6 min on 16 vCPUs (Intel Xeon)."]}}